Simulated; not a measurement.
{"formula": "Na3Lu(CO3)3", "space_group": "Ama2", "property": "electric field gradients and quadrupole couplings", "method": {"name": "r²SCAN", "program": "dft", "known_error": "In our tests on 74 crystals, 83 quadrupole couplings of various elements lay typically 10% from the measured ones, and within 25% four times in five, though small ones can be far off."}, "notes": ["The gradients are for atoms at rest. Vzz is the tensor's principal value of largest size. A coupling is the size of eQVzz/h, for the isotope's tabulated quadrupole moment Q (Stone, IAEA, INDC(NDS)-0833, 2021). A site's number counts its element's sites in the structure's order.", "Spin–orbit coupling is left out, which can move the gradients at and beside Lu. In our tests it moved some heavy elements' by next to nothing, and Bi's in Bi₂Se₃ by over half.", "The remaining notes are on the crystal's structure and ground state.", "The gap in r²SCAN is typically 20 to 30% too narrow, by our tests."], "caution": "Some of these results are doubtful; see the notes after them.", "values": {"sites": {"Na1": {"Vzz_1e21_V_per_m2": -0.87, "asymmetry": 0.07, "Vzz_axis": "along b", "isotope": "23Na", "quadrupole_coupling_size_MHz": 2.19, "highest_NQR_line_MHz": 1.09}, "Na2": {"Vzz_1e21_V_per_m2": -0.99, "asymmetry": 0.38, "Vzz_axis": "at 38° to its shortest bond (to O)", "isotope": "23Na", "quadrupole_coupling_size_MHz": 2.48, "highest_NQR_line_MHz": 1.27}, "Na3": {"Vzz_1e21_V_per_m2": 0.75, "asymmetry": 0.87, "Vzz_axis": "along a", "isotope": "23Na", "quadrupole_coupling_size_MHz": 1.89, "highest_NQR_line_MHz": 1.06}, "Lu": {"Vzz_1e21_V_per_m2": -5.2, "asymmetry": 0.61, "isotope": "175Lu", "quadrupole_coupling_size_MHz": 439, "highest_NQR_line_MHz": 90.3}, "C1": {"Vzz_1e21_V_per_m2": 2.74, "asymmetry": 0.16}, "C2": {"Vzz_1e21_V_per_m2": 2.98, "asymmetry": 0.13}, "O1": {"Vzz_1e21_V_per_m2": 12.1, "asymmetry": 0.63, "isotope": "17O", "quadrupole_coupling_size_MHz": 7.46, "highest_NQR_line_MHz": 2.1}, "O2": {"Vzz_1e21_V_per_m2": 11.5, "asymmetry": 0.66, "isotope": "17O", "quadrupole_coupling_size_MHz": 7.15, "highest_NQR_line_MHz": 2.0}, "O3": {"Vzz_1e21_V_per_m2": 13.0, "asymmetry": 0.87, "isotope": "17O", "quadrupole_coupling_size_MHz": 8.06, "highest_NQR_line_MHz": 2.18}, "O4": {"Vzz_1e21_V_per_m2": 11.0, "asymmetry": 0.82, "isotope": "17O", "quadrupole_coupling_size_MHz": 6.78, "highest_NQR_line_MHz": 1.85}, "O5": {"Vzz_1e21_V_per_m2": 11.4, "asymmetry": 0.69, "isotope": "17O", "quadrupole_coupling_size_MHz": 7.08, "highest_NQR_line_MHz": 1.97}, "O6": {"Vzz_1e21_V_per_m2": 12.7, "asymmetry": 0.86, "isotope": "17O", "quadrupole_coupling_size_MHz": 7.87, "highest_NQR_line_MHz": 2.13}}}, "structure": {"cell": {"a": 9.78, "b": 10.816, "c": 6.956}, "sites": [["Na", "4a", 0, 0, 0], ["Na", "4b", 0.25, 0.0196, 0.3129], ["Na", "4b", 0.25, 0.298, 0.4268], ["Lu", "4b", 0.25, 0.2277, 0.9253], ["C", "4b", 0.25, 0.0137, 0.7012], ["C", "8c", 0.0018, 0.2907, 0.7532], ["O", "4b", 0.25, 0.0138, 0.8895], ["O", "4b", 0.25, 0.1199, 0.6192], ["O", "4b", 0.25, 0.4125, 0.1073], ["O", "8c", 0.0149, 0.1876, 0.8398], ["O", "8c", 0.1103, 0.358, 0.734], ["O", "8c", 0.1144, 0.1712, 0.1916]], "relaxed_in": "r²SCAN", "starting_structure": "a guess, made by putting other elements into another crystal's structure, and relaxing or resizing it with learned potentials"}, "ground_state": {"method": "r²SCAN", "program": "dft", "energy_above_hull_meV_per_atom": 0, "magnetic_order": "none"}, "notes_on_the_results": {"notes": ["Where the asymmetry is near 1, Vzz's sign and axis say little."]}, "run_times": {"this_property": ["r²SCAN single point with electric field gradients (32 atoms, 108 k-points): 21 s on 16 vCPUs (Intel Xeon)."]}}